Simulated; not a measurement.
{"formula": "Zr3NbC4", "space_group": "Cmmm", "property": "relaxed structure and formation energy", "method": {"name": "r²SCAN", "program": "dft", "known_error": "On alloys and other crystals with few anions or none in our tests, it missed measured formation enthalpies by 0.05 eV per atom and volumes by 1.5% on average. Its competing phases and elements may have used any of our builds. Put on one zero, their energies agreed within 0.13 meV per atom in nine of ten, but about one magnetic run in fifty ended in another state."}, "notes": ["A learned potential took the relaxation's first steps, and DFT finished it. No distortion of lower symmetry was looked for, except any that an order of spins or orbitals brings, so the crystal may be unstable against one.", "The hull is built from a list of measured and predicted phases of these elements, in the same method. Most of those were relaxed by a learned potential and then loosely by DFT, which in a few left the potential's cell as it was.", "In our tests the cohesive energies of 22 transition metals missed by 0.4 eV per atom on average, and a compound carries its elements' errors in proportion.", "The states at the Fermi level are averaged over about 0.1 eV.", "A label such as Zr1 counts that element's sites, in the structure's order.", "The formation energy is relative to ω-Zr (lower in r²SCAN than its usual form), bcc Nb and graphite."], "structure": {"cell": {"a": 6.583, "b": 9.286, "c": 3.286}, "sites": [["Zr", "2a", 0, 0, 0], ["Zr", "4f", 0.25, 0.25, 0.5], ["Nb", "2b", 0.5, 0, 0], ["C", "4h", 0.2582, 0, 0.5], ["C", "4i", 0, 0.2546, 0]], "relaxed_in": "r²SCAN", "before_relaxation": {"source": "a calculated one from the Alexandria database", "space_group": "Cmmm", "cell": {"a": 6.598, "b": 9.312, "c": 3.303}, "sites": [["Zr", "2a", 0, 0, 0], ["Zr", "4f", 0.25, 0.25, 0.5], ["Nb", "2b", 0.5, 0, 0], ["C", "4h", 0.2578, 0, 0.5], ["C", "4i", 0, 0.2545, 0]]}}, "values": {"formation_energy_eV_per_atom": -0.928, "energy_above_hull_meV_per_atom": 1, "cohesive_energy_eV_per_atom": 7.67, "band_gap_eV": 0.0, "states_at_fermi_level_per_eV_per_atom": 0.21, "unenhanced_sommerfeld_coefficient_mJ_per_K2_per_mol_of_atoms": 0.49, "density_g_per_cm3": 6.86, "volume_Å3_per_atom": 12.55, "magnetic_order": "none", "dimensions_of_bonding": 3, "is_polar": false, "nearest_neighbours_Å": {"Nb–C": 2.28, "Zr–C": 2.32}, "neighbours": {"Zr1": "6 C at 2.36 Å, 10 Zr at 3.29 Å and 2 Nb at 3.29 Å [ZrC₆ octahedron]", "Zr2": "6 C (2 at 2.32 and 4 at 2.33 Å), 4 Nb at 3.29 Å and 8 Zr at 3.29 Å [ZrC₆ octahedron]", "Nb": "6 C (2 at 2.28 and 4 at 2.29 Å), 10 Zr at 3.29 Å and 2 Nb at 3.29 Å [NbC₆ octahedron]", "C1": "2 Nb at 2.29 Å and 4 Zr (2 at 2.32 and 2 at 2.36 Å)", "C2": "1 Nb at 2.28 Å and 5 Zr (4 at 2.33 and 1 at 2.36 Å)"}, "lowest_mixture_of_other_formulas": [{"formula": "Zr5NbC6", "space_group": "C2/m", "share_of_atoms": 0.75, "formation_energy_eV_per_atom": -0.957, "structure_is_from": "Alexandria"}, {"formula": "ZrNbC2", "space_group": "R-3m", "share_of_atoms": 0.25, "formation_energy_eV_per_atom": -0.845, "structure_is_from": "the Materials Project"}], "energy_above_that_mixture_meV_per_atom": 1}, "notes_on_the_results": {"notes": ["Through its 6 C, Zr1 shares edges with 10 Zr and 2 Nb, and corners with 6 Nb. Through its 6 C, Zr2 shares edges with 8 Zr and 4 Nb, and corners with 6 Zr (Zr–C–Zr 177 to 178°). Through its 6 C, Nb shares edges with 10 Zr and 2 Nb, and corners with 6 Zr.", "Another structure of this formula, one from the Materials Project in space group R-3m, lies 6 meV per atom above the crystal.", "No lower state came from starting with parallel spins."]}, "run_times": {"relaxation_and_ground_state": ["The learned potential PET-MAD, first guess at the structure, which DFT may not use (8 atoms): 10 s on 4 vCPUs (Intel Xeon).", "r²SCAN single point, 5 runs (8 atoms): from 7 s (96 k-points, spin-polarised) to 12 s (864 k-points) on 4 vCPUs (AMD EPYC), summing to 47 s.", "r²SCAN relaxation, 2 runs (8 atoms): 7 s (864 k-points, 4 steps) and 10 s (384 k-points, 5 steps) on 16 vCPUs (AMD EPYC).", "r²SCAN single point with band energies (8 atoms, 432 k-points, bands at 336 k-points): 11 s on 16 vCPUs (AMD EPYC).", "Together these used 11 vCPU-minutes."]}}